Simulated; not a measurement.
{"fragment": "SiCl2I2", "formula": "SiCl2I2", "face": "Mo₃Si(110)", "about": "Part of a network of reactions for the thermal atomic layer deposition of Mo3Si on itself. The slab was cut from the crystal at rev-vdW-DF2's lattice (a = 4.891 Å), and is 6.7 Å thick, with its lowest 44% of atoms held and Si outermost. In rev-vdW-DF2 it had the lowest surface energy of 15 endings of 5 low-index faces that aren't polar, each in its smallest cell, at chemical potentials midway between those of the film's equilibria with its two neighbouring solids. In rev-vdW-DF2's tests of this slab with Cl, CO and an adatom, a finer k-mesh than the energies' moved an energy of adsorption by up to 0.008 eV (0.5%), a wider cell (where the site was the same) by 0.005 eV (0.3%), and more held layers by 0.05 eV (3.1%), where the percentages are of those energies' mean size.", "method": "Plane-wave PAW DFT. rev-vdW-DF2 made the structures and vibrations, from starts that learned potentials proposed, and r²SCAN+rVV10, optB88-vdW and RPBE are single points on those structures. optB88-vdW is close kin to rev-vdW-DF2, so their agreement shows little, and RPBE has no dispersion, so it binds large fragments too weakly. A star marks what is adsorbed. Each fragment is alone in its cell on a clean face, where a film that grows is crowded and rough. Energies are electronic, with no zero-point energy unless they say so. The slab is Mo48Si24, with its lowest 32 atoms held, in a cell of 1.35 nm² by 25 Å, with a dipole correction. Its k-mesh is 2×2 shifted for structures and 3×3 shifted for energies, which are extrapolated from a Gaussian smearing of 0.2 eV. Each energy had a search for lower electronic states. rev-vdW-DF2's also tested for a magnet, and the other methods have spin only where it found one. Free molecules and solids were relaxed in rev-vdW-DF2 too, in cells and meshes of their own, and each method has one cutoff for them and the slab. Atoms count as bonded within 1.22 times the sum of their covalent radii plus 0.1 Å, and hollows of different stacking aren't told apart. Wavenumbers are with the slab held still, so by the reduced mass the stretch of a bond to one of its atoms is too low, by up to about half where that atom is much the lighter.", "search": "The learned potential PET-MAD relaxed 112 starts, which were made by bringing the free molecule down onto the face, and as that could put its centre on the slab, 72 more that were docked. It then tried 96 changes to the lowest. Another learned potential relaxed 144 more starts. DFT relaxed 3 of the proposed structures.", "known_errors": ["Against 9 binding energies of H, O and small molecules on Ru, Rh and Ir, derived from measurements, the mean absolute error was 0.33 eV (29% of the mean size) in rev-vdW-DF2, 0.49 (43%) in r²SCAN+rVV10, 0.33 (29%) in optB88-vdW and 0.29 (25%) in RPBE. In rev-vdW-DF2, all of them were too strong. RPBE's error is mostly that of NH₃ and two alkanes, which it binds too weakly or not at all. In rev-vdW-DF2, 7 differences between them of over 0.2 eV (0.61 on average) were 25% off, and 100% had the right sign. So rev-vdW-DF2 missed our pass mark (0.2 eV and 25%, with differences under 50% off and 85% right in sign). Trends between faces are barely tested. No measured case had a halogen, a precursor or a large ligand, or was on Mo or a compound.", "A random 75 early fragments were searched again, about three times as hard and from another seed. In rev-vdW-DF2 that found a state over 0.1 eV lower (3% of a mean formation energy) in 6 of them, by at most 0.8 eV. The larger ones among them had had about 50 to 65 starts on PET-MAD, where later ones have 112."], "adsorption_energy_eV": {"reaction": "SiCl2I2(g) → SiCl2I2*", "rev-vdW-DF2": -2.15, "r²SCAN+rVV10": -2.05, "optB88-vdW": -2.16, "RPBE": -0.61, "range": "1.55 eV, 89% of their mean size (0.11 eV without RPBE)", "signs": "agree"}, "formation_energy_eV": {"reaction": "2 HCl(g) + SiH4(g) + 2 HI(g) → SiCl2I2* + 4 H2(g)", "rev-vdW-DF2": -5.01, "r²SCAN+rVV10": -5.04, "optB88-vdW": -5.11, "RPBE": -3.1, "range": "2.01 eV, 44% of their mean size (0.10 eV without RPBE)", "signs": "agree"}, "desorption": {"about": "Whole, by detailed balance with an ideal gas, assuming that every collision sticks with no barrier, on 15 sites a nm². It may react sooner. The adsorbate's atoms vibrate harmonically on a rigid slab, with imaginary modes and those under 50 cm⁻¹ raised to that, which understates the entropy of what is loosely bound.", "°C": [200, 300, 400], "rev-vdW-DF2_zero_point_change_on_adsorbing_eV": -0.0, "free_energy_of_adsorption_at_10_Pa_eV": {"rev-vdW-DF2": [-0.79, -0.51, -0.25], "r²SCAN+rVV10": [-0.69, -0.41, -0.15], "optB88-vdW": [-0.8, -0.53, -0.26], "RPBE": [0.76, 1.03, 1.3]}, "log10_rate_constant_per_s": {"rev-vdW-DF2": [-4.7, -0.9, 1.7], "r²SCAN+rVV10": [-3.7, -0.1, 2.5], "optB88-vdW": [-4.9, -1.0, 1.6], "RPBE": [11.7, 12.6, 13.3], "range": [16.6, 13.6, 11.7], "range_without_RPBE": [1.2, 0.9, 0.9]}}, "in_rev-vdW-DF2": {"bonded": "Si to 1 Si; Cl to 1 Mo; I to 1 Mo (×2)", "bonds_to_the_slab_Å": {"Si2–Si(s)": [2.41], "Cl3–Mo(s)": [2.55], "I4–Mo(s)": [2.85], "I5–Mo(s)": [2.95]}, "own_bonds_Å": {"Cl1–Si2": 2.09, "Si2–Cl3": 2.31, "Si2–I4": 2.88, "Si2–I5": 2.61}, "bader_charge_e": -0.71, "bader_charges_e": {"Cl1": -0.71, "Si2": 1.33, "Cl3": -0.65, "I4": -0.35, "I5": -0.33}, "work_function_eV": {"clean": 4.7, "with_it": 4.98}, "d_band_centre_of_the_bonded_atoms_when_clean_eV": -0.28, "largest_move_of_a_slab_atom_Å": 0.14, "wavenumbers_cm-1": "38 43 55 67 82 88 95 106 123 144 164 218 270 300 503", "poses_and_their_eV_above_it_on_the_structures_mesh": [["Si to 1 Si; Cl to 1 Mo; I to 1 Mo (×2)", 0.0], ["Si to 1 Si; Cl to 1 Mo; I to 1 Mo (×2)", 0.1], ["Si to 1 Si; I to 1 Mo (×2)", 0.28]], "structure_Å": "Cl1 0.00 0.00 4.34; Si2 0.33 0.70 2.39; Cl3 2.18 -0.63 2.02; I4 -2.13 2.18 2.29; I5 1.70 2.92 2.45; Si(s) -0.10 0.53 0.03; Mo(s) 2.33 -0.38 -0.51; Mo(s) -1.73 2.48 -0.51; Mo(s) 1.51 2.75 -0.48"}, "run_times": ["a search for a fragment's poses with the learned potential PET-MAD (77 atoms): 606 s on 16 vCPUs (AMD EPYC).", "relaxations with a learned potential, and not DFT (77 atoms): 24 s on one shared H100.", "rev-vdW-DF2 relaxation of a slab, 4 runs (72 to 77 atoms): 31 to 169 s each on 16 vCPUs (AMD EPYC).", "rev-vdW-DF2 single point on a slab, with a search for lower electronic states, 3 runs (72 to 77 atoms): 15 to 487 s each on 16 vCPUs (AMD EPYC).", "r²SCAN+rVV10 single point on a slab, with a search for lower electronic states, 2 runs (72 to 77 atoms): 108 to 246 s each on 16 vCPUs (AMD EPYC).", "optB88-vdW single point on a slab, with a search for lower electronic states, 2 runs (72 to 77 atoms): 43 to 76 s each on 16 vCPUs (AMD EPYC, Intel Xeon).", "RPBE single point on a slab, with a search for lower electronic states, 2 runs (72 to 77 atoms): 35 to 57 s each on 16 vCPUs (AMD EPYC).", "rev-vdW-DF2 force constants of an adsorbate by finite differences in the DFT code (77 atoms): 775 s on 16 vCPUs (AMD EPYC)."]}